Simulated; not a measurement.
{"formula": "CsAcMgTe3", "space_group": "P2_1/m", "property": "Bader charges", "method": {"name": "r²SCAN+rVV10, with Bader's analysis of the density", "program": "our DFT code", "known_error": "In our tests on over 100 crystals, our DFT code's and VASP's mean charges of an element differed by 0.01 e in the median, and by about 0.3 e at most, in perchlorates, where our DFT code's match a calculation with all the electrons."}, "notes": ["Sites are numbered by element in the order of the structure's list, and are given only where an element's atoms differ by 0.05 e or more.", "A Bader charge is not an oxidation state: in a salt it's usually smaller, and in an alloy it also counts how the atoms share the space.", "Our own script averages the atoms' charges, and gives any maximum of the density on a bond between two like atoms of a non-metal or metalloid to those atoms.", "The values leave out spin–orbit coupling.", "The remaining notes are on the crystal's structure and ground state.", "The gap in r²SCAN+rVV10 is typically 20 to 30% too narrow, by our tests.", "With spin–orbit coupling a gap in r²SCAN+rVV10 is usually too narrow, so it needn't be nearer the real one than the gap without."], "values": {"mean_charges_e": {"Cs": 0.79, "Mg": 1.6, "Ac": 1.91, "Te": -1.43}, "charges_of_unlike_sites_e": {"Te1": -1.42, "Te2": -1.31, "Te3": -1.57}, "mean_basin_volumes_Å3": {"Cs": 40.9, "Mg": 7.4, "Ac": 27.6, "Te": 57.2}}, "structure": {"cell": {"a": 10.425, "b": 4.776, "c": 10.926, "beta": 106.06}, "sites": [["Cs", "2e", 0.2054, 0.25, 0.2399], ["Mg", "2e", 0.081, 0.25, 0.6074], ["Ac", "2e", 0.6728, 0.25, 0.1388], ["Te", "2e", 0.105, 0.25, 0.8642], ["Te", "2e", 0.5351, 0.25, 0.8294], ["Te", "2e", 0.8087, 0.25, 0.4665]], "relaxed_in": "r²SCAN+rVV10", "starting_structure": "a calculated one from the Alexandria database"}, "ground_state": {"method": "r²SCAN+rVV10", "program": "our DFT code", "energy_above_hull_meV_per_atom": 40, "magnetic_order": "none"}, "notes_on_the_results": {"notes": ["The basins leave out 5% of the cell, where the density is under 0.001 electrons per bohr³."]}, "run_times": {"this_property": ["Our DFT code, r²SCAN+rVV10 single point with Bader charges (12 atoms, 72 k-points): 31 s on 16 vCPUs (Intel Xeon)."]}}